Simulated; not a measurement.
{"formula": "PbBi2NiO6", "space_group": "R3", "property": "electric field gradients and quadrupole couplings", "method": {"name": "r²SCAN+U (U = 2.4 eV on Ni)", "program": "our DFT code", "known_error": "In our tests on 74 crystals, none a known magnet or with a U, 83 quadrupole couplings lay typically 10% from the measured ones, but small ones can be far off, and in four salts with nearly degenerate d orbitals Fe's Mössbauer splittings were mostly 1.6 to 3 times too large."}, "notes": ["The gradients are for atoms at rest. Vzz is the tensor's principal value of largest size. A coupling is the size of eQVzz/h, for the isotope's tabulated quadrupole moment Q (Stone, IAEA, INDC(NDS)-0833, 2021, and for Bi arXiv:2503.19488). A site's number counts its element's sites in the structure's order. The gradients are calculated with harder PAW data than usual, which can change the gradients at elements other than Bi by about a tenth.", "Spin–orbit coupling is left out, which can move the gradients at and beside Pb and Bi. In our tests it moved some heavy elements' by next to nothing, and Bi's in Bi₂Se₃ by over half.", "The gradient at Ni is less sure than the known error says. In our repeats of gradients over 0.3 × 10²¹ V/m² that passed our other checks, our DFT code's and VASP's sizes differed by over a quarter at 17 of 48 sites of Ni and 12 of 44 of Ir, against 4% of all others.", "The gradients are those of the magnetic state, whose order, uneven filling of the orbitals or slight distortion can give a site a gradient or an asymmetry that the structure's symmetry forbids. Where it makes a site's atoms differ, the largest is given. An NQR line leaves out the hyperfine field of that order, which would split it.", "The remaining notes are on the crystal's structure and ground state.", "In our tests on oxides of divalent Mn or Ni, the gap in r²SCAN with a U was mostly too narrow, by up to 1.8 eV.", "r²SCAN+U can choose the wrong magnetic order, or give one to a crystal that really has none."], "caution": "Some of these results are doubtful; see the notes after them.", "structure": {"cell": {"a": 5.798, "c": 14.349}, "sites": [["Pb", "3a", 0, 0, 0], ["Bi", "3a", 0, 0, 0.2188], ["Bi", "3a", 0, 0, 0.7218], ["Ni", "3a", 0, 0, 0.5041], ["O", "9b", 0.0263, 0.6031, 0.7751], ["O", "9b", 0.0388, 0.4319, 0.2713]], "relaxed_in": "r²SCAN+U (U = 2.4 eV on Ni)", "starting_structure": "a calculated one from the Alexandria database"}, "values": {"sites": {"Pb": {"Vzz_1e21_V_per_m2": 11.8, "asymmetry": 0.01}, "Bi1": {"Vzz_1e21_V_per_m2": -36.6, "asymmetry": 0.0, "Vzz_axis": "along c", "isotope": "209Bi", "quadrupole_coupling_size_MHz": 373, "highest_NQR_line_MHz": 62.2}, "Bi2": {"Vzz_1e21_V_per_m2": -23.6, "asymmetry": 0.0, "Vzz_axis": "along c", "isotope": "209Bi", "quadrupole_coupling_size_MHz": 241, "highest_NQR_line_MHz": 40.1}, "Ni": {"Vzz_1e21_V_per_m2": 0.082, "asymmetry": 0.8, "isotope": "61Ni", "quadrupole_coupling_size_MHz": 0.32, "highest_NQR_line_MHz": 0.176}, "O1": {"Vzz_1e21_V_per_m2": -4.51, "asymmetry": 0.42, "isotope": "17O", "quadrupole_coupling_size_MHz": 2.79, "highest_NQR_line_MHz": 0.81}, "O2": {"Vzz_1e21_V_per_m2": 6.87, "asymmetry": 0.79, "isotope": "17O", "quadrupole_coupling_size_MHz": 4.25, "highest_NQR_line_MHz": 1.17}}}, "ground_state": {"method": "r²SCAN+U", "program": "our DFT code", "energy_above_hull_meV_per_atom": 51, "magnetic_order": "antiferromagnetic"}, "notes_on_the_results": {"notes": ["By Löwdin's projections, Bi1's p orbital along the axis of Vzz holds 0.61 electrons, and the two across it 0.53 each on average; Bi2's p orbital along the axis of Vzz holds 0.59 electrons, and the two across it 0.53 each on average. These counts move charge from anions to cations, so they compare only between sites with like neighbours, and to about 0.03 electron. In our tests an imbalance of under 0.2 electron followed the gradient poorly.", "Where the asymmetry is near 1, Vzz's sign and axis say little."]}, "run_times": {"this_property": ["Our DFT code, r²SCAN+U single point with electric field gradients (20 atoms, 162 k-points, spin-polarised, 800 eV cutoff): 3.4 min on 16 vCPUs (Intel Xeon).", "Our DFT code, r²SCAN+U single point (20 atoms, 162 k-points, spin-polarised): 2.8 min on 16 vCPUs (Intel Xeon).", "Together these used 98 vCPU-minutes."]}}